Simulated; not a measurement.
{"formula": "CsErZnSe3", "space_group": "Cmcm", "property": "Bader charges", "method": {"name": "r²SCAN+rVV10, with Bader's analysis of the density", "program": "our DFT code", "known_error": "In our tests on ten compounds of lanthanides with 4f in the core, our DFT code's charge on the lanthanide was 0.03 to 0.08 e higher than VASP's, and no other element's differed by more."}, "notes": ["A Bader charge is not an oxidation state: in a salt it's usually smaller, and in an alloy it also counts how the atoms share the space.", "Our own script averages the atoms' charges, and gives any maximum of the density on a bond between two like atoms of a non-metal or metalloid to those atoms.", "The remaining notes are on the crystal's structure and ground state.", "Er is calculated as trivalent, with its 4f electrons held in the core, so their moment and levels are left out. Its PAW file is pslibrary's, regenerated with an added f projector that was set by agreement with VASP.", "The gap in r²SCAN+rVV10 is usually too narrow, but the 4f levels that are left out, above all Pr's and Tb's, can really lie inside a wide gap, and make the real one narrower still."], "values": {"mean_charges_e": {"Cs": 0.81, "Er": 1.9, "Zn": 0.73, "Se": -1.15}, "mean_basin_volumes_Å3": {"Cs": 37.1, "Er": 15.3, "Zn": 14.1, "Se": 36.0}}, "structure": {"cell": {"a": 4.092, "b": 15.799, "c": 10.8}, "sites": [["Cs", "4c", 0, 0.2587, 0.25], ["Er", "4a", 0, 0, 0], ["Zn", "4c", 0, 0.5407, 0.25], ["Se", "4c", 0, 0.946, 0.25], ["Se", "8f", 0, 0.3817, 0.5564]], "relaxed_in": "r²SCAN+rVV10", "starting_structure": "a measured one from the Crystallography Open Database"}, "ground_state": {"method": "r²SCAN+rVV10", "program": "our DFT code", "energy_above_hull_meV_per_atom": 0, "magnetic_order_without_4f_moments": "none"}, "run_times": {"this_property": ["Our DFT code, r²SCAN+rVV10 single point with Bader charges (12 atoms, 120 k-points): 43 s on 4 vCPUs (AMD EPYC)."]}}